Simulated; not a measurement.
{"material": "R-3m PtTe(0001) on Pm-3m NdHg(111)", "family": "joints between two conductors", "design": {"substrate": "NdHg", "film": "PtTe", "fit": 1}, "method": "One abrupt interface between two stoichiometric slabs in vacuum, at 0 K, with the film strained to the substrate. Indices are on the axes of each space group's standard setting. Each crystal was relaxed beforehand in r²SCAN+rVV10 in VASP. The learned potential PET-MAD ranked its faces and endings, and with D3 chose the arrangement, and but for magnetic metals and some other magnets set the film's thinning and inner displacements and each slab's far face, which DFT holds as they are. r²SCAN+rVV10 in our DFT code (PAW, 480 eV, dipole correction) relaxed up to 6 Å on each side of the interface, and the same atoms of each slab alone, for up to three pairs of endings. The values are those of the pair with the highest work of separation less the cost of its two cuts, which is the potential's less what the bare slabs gain in DFT.", "check_against_measurements": {"summary": "The works were compared with published values for 30 pairs. The 6 pairs of solid elements, whose values rest on estimated surface energies, were 0.27 J/m² off (root mean square), but the 24 of a metal on a carbide, nitride or boride, mostly measured as liquid drops and then raised by 28% (the median by which the solid metals' calculated surface energies exceed their liquids' measured surface tensions), were 1.3 J/m² too high on average, and their differences hardly beat predicting none (1.15 against 1.26 J/m²). The work functions of 41 faces, nearly all of elements, were 0.31 eV off, and 0.11 eV too low on average. Works between other compounds, and the distance, are unchecked. About a fifth of the library was added after this comparison: most of its magnets, ordered alloys and semimetals, every crystal of over 24 atoms, and those with Pr, Nd or a noble gas.", "properties": {"work of separation": {"bar": "missed, with an error in a change of 1.18 J/m², against a bar of 0.45 and 1.44 for predicting no change", "least_change_taken_as_resolved": "1.45 J/m²"}, "contact potential": {"bar": "missed, with an error in a change of 0.41 eV, against a bar of 0.30 and 0.82 for predicting no change", "least_change_taken_as_resolved": "0.45 eV"}}}, "warnings": ["The 4f electrons of Nd are held in the core, as for a trivalent atom, by pslibrary's PAW files with an added f projector that was set by agreement with VASP.", "Nothing tests how far the two crystals would react in time, or whether this interface could be grown. Other faces, endings or oxygen contents can give very different values."], "caution": "Some of these results are doubtful; see the notes after them.", "substrate": {"formula": "NdHg", "space_group": "Pm-3m", "lattice_lengths_A": [3.8, 3.8, 3.8], "face": "(111)", "cells_in_the_ending": 1, "outer_planes_before_relaxing": "Nd, Hg at 1.1 Å, Nd at 2.2 Å", "on_the_relaxed_bare_face": "each element's outermost atom lies at a depth of 0.0 Å for Nd and 0.7 Å for Hg", "bare_work_function_eV": 2.66}, "film": {"formula": "PtTe", "space_group": "R-3m", "lattice_lengths_A": [3.96, 3.96, 20.328], "face": "(0001)", "cells_in_the_ending": 1, "outer_planes_before_relaxing": "Te, Pt at 1.2 Å, Pt at 2.7 Å", "on_the_relaxed_bare_face": "each element's outermost atom lies at a depth of 0.0 Å for Te and 1.2 Å for Pt", "note": "The lattice lengths are the unstrained crystal's, and the bare levels the strained film's.", "bare_work_function_eV": 4.84}, "fit": "7 cells of PtTe(0001) on 4 of NdHg(111), with [5-4-10] along [10-1], in 100.0 Å² and 104 atoms; the film is strained by +2.6% and +2.6% in the plane and −3.1% along its normal", "values": {"work_of_separation_J_per_m2": 1.71, "shortest_distance_across_A": 2.91, "contact_potential_eV": 2.18}, "standard_errors": {}, "definitions": {"work_of_separation_J_per_m2": "The energy to part the interface into two relaxed slabs, with the film still strained.", "shortest_distance_across_A": "The shortest distance between an atom of the substrate and one of the film.", "contact_potential_eV": "The film's work function less the substrate's, on the bare faces that join."}, "search": ["the learned potential PET-MAD, with D3's dispersion, relaxed 32 placings of 2 pairs of endings, and has a work of separation of 1.77 J/m² for this one", "NdHg ends, before relaxing and in one cell of its face, in Nd, Hg at 1.1 Å, Nd at 2.2 Å", "PtTe ends, before relaxing and in one cell of its face, in Te, Pt at 1.2 Å, Pt at 2.7 Å", "the potential has no spin, and was given La in place of Nd"], "other_endings": ["in the same DFT with NdHg ending in Hg, Nd at 1.1 Å, Hg at 2.2 Å, which ranks 0.21 J/m² behind: contact potential +1.13 eV and work of separation 1.52 J/m², with a bare work function of 3.71 eV for NdHg and Te–Hg nearest across (its joined cell's furthest atom, of Nd, moved 1.50 Å; less sure, for a rearranged joined cell)"], "bonding": "shortest distance across 2.91 Å (Te–Nd, the film's atom first); contacts within 1.17 times their covalent radii and 0.7 Å of both atoms' shortest: Te–Nd 12.0 per nm² at 2.91–3.16 Å, Pt–Nd 1.0 per nm² at 3.40 Å", "structure": {"cell_A": [[10.748, 0.0, 0.0], [-5.374, 9.308, 0.0], [0.0, 0.0, 38.4]], "symbols": "Hg Nd Hg Nd Hg Nd Hg Nd Hg Nd Hg Nd Hg Nd Hg Nd Hg Nd Hg Nd Hg Nd Hg Nd Hg Nd Hg Nd Hg Nd Hg Nd Hg Nd Hg Nd Hg Nd Hg Nd Hg Nd Hg Nd Hg Nd Hg Nd Te Pt Pt Te Te Pt Pt Te Te Pt Pt Te Te Pt Pt Te Te Pt Pt Te Te Pt Pt Te Te Pt Pt Te Te Pt Pt Te Te Pt Pt Te Te Pt Pt Te Te Pt Pt Te Te Pt Pt Te Te Pt Pt Te Te Pt Pt Te", "substrate_atoms": 48, "positions_from_the_learned_potential_A": [[-0.01, 3.09, 6.75], [2.68, 1.54, 7.64], [5.37, 9.3, 8.72], [-0.01, 3.1, 9.97], [2.68, 1.55, 11.03], [-0.0, 0.0, 12.25], [0.0, 3.1, 13.35], [2.7, 1.32, 14.59], [-5.13, 9.23, 16.3], [-0.02, 3.21, 16.53], [2.62, 1.66, 17.81], [-0.26, 0.98, 19.52], [-2.69, 7.75, 6.75], [-0.01, 6.2, 7.64], [8.05, 4.65, 8.72], [-2.69, 7.75, 9.97], [-0.0, 6.21, 11.03], [-2.69, 4.65, 12.25], [-2.69, 7.76, 13.35], [-0.2, 6.31, 14.6], [-2.73, 4.91, 16.28], [-2.69, 7.76, 18.24], [0.13, 6.22, 17.82], [7.37, 3.93, 19.52], [5.37, 3.09, 6.75], [8.05, 1.54, 7.64], [-0.01, 9.3, 8.72], [5.37, 3.1, 9.97], [8.06, 1.55, 11.03], [5.37, 0.0, 12.25], [5.37, 3.1, 13.35], [8.07, 1.55, 14.36], [-0.19, 9.14, 16.28], [5.32, 3.02, 16.53], [8.08, 1.55, 17.48], [0.98, 9.05, 19.51], [2.68, 7.75, 6.75], [5.37, 6.2, 7.64], [2.68, 4.65, 8.72], [2.68, 7.75, 9.97], [5.37, 6.21, 11.03], [2.69, 4.65, 12.25], [2.69, 7.76, 13.35], [5.56, 6.34, 14.6], [2.7, 4.65, 15.55], [2.81, 7.73, 16.54], [5.34, 6.08, 17.82], [2.7, 4.66, 19.15], [1.93, 0.66, 31.65], [4.23, 0.22, 30.5], [3.46, 2.44, 29.05], [5.77, 2.0, 27.86], [4.27, 0.2, 25.1], [3.45, 2.4, 23.97], [1.81, 0.65, 22.51], [3.98, 0.22, 21.21], [-1.14, 3.32, 31.65], [1.16, 2.88, 30.5], [0.39, 5.1, 29.05], [2.69, 4.66, 27.86], [1.14, 2.89, 25.15], [0.37, 5.13, 23.97], [-1.16, 3.41, 22.43], [1.2, 2.95, 21.36], [3.46, 8.64, 31.65], [5.77, 8.2, 30.5], [-0.38, 1.11, 29.05], [1.93, 0.67, 27.86], [5.77, 8.25, 25.1], [-0.41, 1.15, 23.91], [3.55, 8.61, 22.44], [5.9, 7.98, 21.21], [6.53, 5.98, 31.65], [-1.91, 5.54, 30.5], [-2.68, 7.76, 29.05], [-0.38, 7.32, 27.86], [-1.95, 5.52, 25.1], [-2.67, 7.76, 23.93], [6.61, 5.89, 22.52], [-1.78, 5.77, 21.21], [5.77, 1.99, 31.65], [8.07, 1.55, 30.5], [7.3, 3.77, 29.05], [-1.14, 3.33, 27.86], [8.07, 1.55, 25.2], [7.29, 3.71, 23.91], [5.7, 1.94, 22.44], [8.07, 1.55, 21.43], [-0.38, 7.31, 31.65], [1.93, 6.87, 30.5], [1.16, 9.09, 29.05], [3.46, 8.65, 27.86], [1.95, 6.88, 25.15], [1.22, 9.09, 23.91], [-0.32, 7.42, 22.52], [1.96, 6.81, 21.36], [2.7, 4.65, 31.65], [5.0, 4.21, 30.5], [4.23, 6.43, 29.05], [6.53, 5.99, 27.86], [5.0, 4.18, 25.15], [4.27, 6.42, 23.97], [2.7, 4.66, 22.63], [4.93, 4.22, 21.36]], "relaxed_positions_A": [[-0.01, 3.09, 6.75], [2.68, 1.54, 7.64], [5.37, 9.3, 8.72], [-0.01, 3.1, 9.97], [2.68, 1.55, 11.03], [0.0, 0.0, 12.25], [0.0, 3.1, 13.35], [2.69, 1.34, 14.46], [-5.19, 9.21, 16.08], [-0.03, 3.2, 16.44], [2.63, 1.66, 17.59], [-0.25, 0.95, 19.3], [-2.69, 7.75, 6.75], [-0.01, 6.2, 7.64], [8.05, 4.65, 8.72], [-2.69, 7.75, 9.97], [-0.0, 6.21, 11.03], [-2.69, 4.65, 12.25], [-2.69, 7.76, 13.35], [-0.17, 6.3, 14.42], [-2.69, 4.94, 16.08], [-2.69, 7.76, 18.08], [0.11, 6.21, 17.6], [7.41, 3.96, 19.29], [5.37, 3.09, 6.75], [8.05, 1.54, 7.64], [-0.01, 9.3, 8.72], [5.37, 3.1, 9.97], [8.06, 1.55, 11.03], [5.37, 0.0, 12.25], [5.37, 3.1, 13.35], [8.08, 1.54, 14.26], [-0.22, 9.16, 16.09], [5.35, 3.03, 16.42], [8.07, 1.54, 17.32], [0.95, 9.07, 19.31], [2.68, 7.75, 6.75], [5.37, 6.2, 7.64], [2.68, 4.65, 8.72], [2.68, 7.75, 9.97], [5.37, 6.21, 11.03], [2.69, 4.65, 12.25], [2.69, 7.76, 13.35], [5.55, 6.31, 14.45], [2.71, 4.64, 15.4], [2.73, 7.73, 16.43], [5.33, 6.11, 17.58], [2.69, 4.67, 18.92], [1.85, 0.62, 31.44], [4.15, 0.18, 30.29], [3.38, 2.4, 28.84], [5.69, 1.96, 27.65], [4.26, 0.23, 24.86], [3.43, 2.44, 23.71], [1.8, 0.67, 22.27], [4.0, 0.24, 20.99], [-1.22, 3.28, 31.44], [1.08, 2.84, 30.29], [0.31, 5.06, 28.84], [2.62, 4.62, 27.65], [1.14, 2.9, 24.91], [0.4, 5.13, 23.71], [-1.16, 3.4, 22.22], [1.16, 2.94, 21.06], [3.38, 8.6, 31.44], [5.69, 8.16, 30.29], [-0.45, 1.07, 28.84], [1.85, 0.63, 27.65], [5.76, 8.23, 24.85], [-0.42, 1.14, 23.71], [3.54, 8.63, 22.21], [5.9, 8.0, 20.97], [6.46, 5.94, 31.44], [-1.99, 5.5, 30.29], [-2.76, 7.72, 28.84], [-0.45, 7.28, 27.65], [-1.92, 5.54, 24.86], [-2.68, 7.77, 23.69], [6.6, 5.88, 22.28], [-1.79, 5.76, 20.98], [5.69, 1.95, 31.44], [7.99, 1.51, 30.29], [7.22, 3.73, 28.84], [-1.22, 3.29, 27.65], [8.07, 1.56, 24.98], [7.3, 3.73, 23.71], [5.71, 1.95, 22.22], [8.08, 1.56, 21.17], [-0.45, 7.27, 31.44], [1.85, 6.83, 30.29], [1.08, 9.05, 28.84], [3.38, 8.61, 27.65], [1.94, 6.89, 24.9], [1.2, 9.12, 23.71], [-0.31, 7.43, 22.28], [1.99, 6.86, 21.07], [2.62, 4.61, 31.44], [4.92, 4.17, 30.29], [4.15, 6.39, 28.84], [6.45, 5.95, 27.65], [5.0, 4.21, 24.91], [4.25, 6.41, 23.71], [2.7, 4.66, 22.32], [4.97, 4.19, 21.05]], "largest_force_eV_per_A": 0.044}, "notes_on_the_results": {"warnings": ["The joined cell has rearranged, moving an atom of Nd in NdHg by 1.4 Å, and another search could end elsewhere."]}, "run_times": ["structure search with the learned potential PET-MAD and D3 (104 atoms): 171 s on 16 vCPUs (AMD EPYC).", "r²SCAN+rVV10 relaxation of a slab in our DFT code, 5 runs (48 to 104 atoms): 70 to 836 s each on 16 vCPUs (AMD EPYC, Intel Xeon).", "r²SCAN+rVV10 single point of a slab in our DFT code, 5 runs (48 to 104 atoms): 34 to 342 s each on 16 vCPUs (AMD EPYC, Intel Xeon)."]}